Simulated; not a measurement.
{"film": "Ru", "face": "Ru(0001)", "precursor": "Ru(MeCp)2", "co_reactants": ["chd"], "abbreviations": {"MeCpH": "1-methylcyclopentadiene, C6H8", "MeCp": "methylcyclopentadienyl, C6H7", "chd": "1,3-cyclohexadiene, C6H8", "C6H6": "benzene, C6H6"}, "about": "A calculated cycle of thermal atomic layer deposition (ALD), in growth on one face of the film itself, so it says nothing of nucleation on another material. Its values are calculated, and use a measurement only where they say so. The precursor and the process may never have been tried, and volatility wasn't calculated. * marks an adsorbed species, (g) a gas and (s) a solid. Formulas show which atoms are joined, and no multiple bonds.", "caveat": "In rev-vdW-DF2's tests of this slab with Cl, CO and an adatom, a finer k-mesh than the energies' moved an energy of adsorption by up to 0.01 eV (0.5%), a wider cell (where the site was the same) by 0.01 eV (0.6%), and more held layers by 0.07 eV (3.3%), where the percentages are of those energies' mean size.", "series": ["Thermal ALD on Ru(0001) with chd, in which the metal's precursor changes", "Thermal ALD on Ru(0001) from Ru(MeCp)2, in which the co-reactant changes", "Thermal ALD from Ru(MeCp)2 and chd, in which the film or its face changes"], "conditions": "Ru(MeCp)2 at 10 Pa for 2 s, then chd at 100 Pa for 10 s, each followed by 5 s in vacuum.", "method": {"slab": "The slab was cut from the crystal at rev-vdW-DF2's lattice (a = 2.711, c = 4.276 Å), and is 6.4 Å thick, with its lowest 50% of atoms held.", "dft": "Plane-wave PAW DFT in our DFT code. Each adsorbed fragment and each step was calculated alone on a slab about 11 to 14 Å wide. Learned potentials proposed poses and paths, and rev-vdW-DF2 gave the structures and the adsorbates' harmonic vibrations. r²SCAN+rVV10, optB88-vdW and RPBE are single points on those. optB88-vdW is close kin to rev-vdW-DF2, so their agreement shows little. RPBE has no dispersion, and can leave a molecule unbound on those structures, which acts as a false barrier to its landing, so its kinetics means little for bulky precursors.", "network": "The steps were listed by rule: the loss of each ligand, the scissions of small fragments, chosen transfers of H and of ligands, and the ways to volatile products. A step outside that list may be faster. A metal complex or silane that any of our cycles doses is taken only in the pose in which it lands, even where a step makes it on the face. Some have a form that is lower by 0.2 to about 2 eV, so such a step can be far too slow. A larger ligand breaks down only by the one or two routes that a rough search with the learned potential PET-MAD found easiest, and takes H in one order. That choice matters: for one Ru precursor, adding other cycles' carbon fragments cut the growth 7 to 600 times, and the precursor's own deposition thousands of times.", "rates": "Harmonic transition-state theory, on the adsorbates' own modes less a saddle's lowest, with those under 50 cm⁻¹ raised to that, and ideal gases with their full entropy. There's no tunnelling, and equivalent paths count once. Diffusion and a molecule's landing in its adsorbed state are assumed to have no barrier. An atom joins or leaves a solid, with no barrier, as a bare adatom. On a flat face a lone one usually lies well above the solid, so the last ligand may leave more easily at a real step or island. A metal atom can also do so with one of the face's O, as at a kink, and in a further run with one halogen. Either can give etching, which may or may not be real. Where DFT's layers of a compound film's own elements, or of Al or Zn, gather into islands, atoms also pass straight between those and the solids, which can speed etching as well as growth, though a step's values are a lone adatom's. Other atoms first have to leave theirs.", "simulation": "Our own mean-field rate equations, with 15 sites a nm² and nothing fitted to measurements, ran from the clean face for up to 100 cycles. Residues can go on building up for thousands, so even a growth that isn't marked as still changing may later fall, or stop. By-products never return, one with a metal, Si or B but no C or H leaves no faster than its vapour pressure in that functional allows (where it isn't also a reactant, and the calculated solids and 100 Pa of O2 can make it up; RPBE's is often many powers of ten above the others', and can give false etching), and the face keeps its structure. In a cycle, residues stay on top and block the face, and a solid that their chemical potentials favour is only noted. The precursor was also run by itself, on the steps that all its cycles on this face share, and once more with its metal's carbides, nitrides, oxides and phosphides free to grow and one atomic layer of the film within reach. Any carbon of its own can also become graphite, with no barrier, in a third such run, and in no other. In those three its own O, and its N except on a nitride, are crowded as its other fragments are. No other solid has a surface of its own, so the model can miss the growth of an oxide that ends a real window. The cycles ended sooner only where they repeated exactly, or were very slow to integrate. Any others are marked as still changing if their deposit varied by over 5% plus 0.005 atoms a nm² in the last 30, unless they swing. A swing's mean can depend on the time steps. Bare foreign adatoms that are under 1e-20 a site name no solid, unless the face also holds islands of them, or bare carbon chains.", "crowding": "A fragment's binding weakens as in DFT's layers of it, or of one with the same two or more atoms other than H, and steeply beyond the densest, which a small cell can make too sharp for a large ligand. Any other, and NH3, is raised by the layer's spreading pressure times its van der Waals footprint, and if it's volatile by at most its binding. Any attraction in DFT's layers is left out, unless single atoms gather into islands. A gas with a calculated vapour pressure counts as volatile above 1e-4 Pa, a sharp switch that can itself start or stop the growth. Only this cycle's own layers lend their curves, so another cycle on this face may crowd the same fragment differently. A molecule that may lie on top of the layer takes almost no room, so one that evaporates slowly can pile up past a layer. A metal complex's saddle is raised as its reactants are, and any other by the mean of its two sides. There are no hydrogen bonds between unlike species, so NH3 and H2O are hindered too much. In 5678 of our rev-vdW-DF2 calculations of a fragment or a saddle in a layer of another, made after this rule was chosen, the mean rise was 0.52 eV, and 0.80 eV by this rule, whose mean error was 0.50 eV (77% of the rises' mean size). 40% of those layers were of O, CO, Cl or F, and 75% on pure metals. A full layer can jam, since a step's products need their whole size in it, which can give a false lack of growth. Growth can be very sensitive to those sizes: making one residue 7% smaller cut one cycle's a hundredfold, and giving fragments that differ only in H their own sizes, in place of one, moved some onsets by over 200 K, in several functionals alike. The model also assumes that H crowds only H, that bare metal atoms crowd only each other, that a co-reactant's own O, N, halogen, Si, B, Al or Zn species crowd only each other (but for O beside a halide or oxide precursor), and that all the rest crowd each other. In DFT's layers those groups do crowd each other. The assumption stands in for a real layer's defects and for reactions on top of it, so the groups' amounts can add up to more than a real face holds. One further run has a single group. Where a layer was calculated in two cells, and its lone fragment binds more strongly in the wider one than in the narrower, that gain is left out, as is any smaller repulsion."}, "checks_against_measurements": ["This model missed our pass mark against published processes (70% of each outcome right, and temperatures within 50 K, better than guessing their median and 75% in order). So did an earlier version, whose cases guided its changes. It ran at its own doses, on flat faces, and is fitted to no case, but wasn't built blind to any. Growth counted, self-limited or not, at any temperature that the paper tried, unless one foreign solid stayed favoured. The figures are rev-vdW-DF2's. Its new cases are too few for a pass. Of 6 processes that grew the metal, it grew it in 3, but all of those are just old cases with one more dose. In 6 that grew an oxide or a nitride, it grew no metal, but nothing else either. For 7 precursors, its temperatures of decomposition were a mean 219 K from the published ones (42% of the absolute temperature; +162 K with its sign), or 120 K (23%; +40 K) if their carbon can become graphite, against 85 K for guessing their median. Many of the published ones are only upper bounds, and one is disputed. On the old cases, which are no test of the changes, it grew the metal in 19 of the 24 that did (RPBE in 4, and rev-vdW-DF2 in 2 if every adsorbate crowds every other), and wrongly in 3 of the 11 that didn't. It was off by 78 K (16%; +58 K) in 18 lowest reported temperatures of growth, against 47 K for guessing, and by 267 K (50%; +255 K) in 8 of decomposition, or 126 K (24%; +37 K) with graphite, against 86 K. Temperatures outside 50 to 650 °C count as those ends, and without graphite 9 of the 15 precursors didn't decompose below 650 °C. Most of the processes that grew the metal burn the ligands of Ru, Rh or Ir, and none confirms the model's growth from a chloride, or of a silicide or an aluminide.", "Against the tabulated enthalpies of 26 whole reactions of 12 precursors (halides, carbonyls and RuO₄), for each molecule of precursor, the mean absolute error was 1.57 eV (47% of the mean size) in rev-vdW-DF2, 1.59 (47%) in r²SCAN+rVV10, 1.94 (57%) in optB88-vdW and 1.76 (52%) in RPBE. Every one was too far uphill in every method, so the methods' spread doesn't show this error. VASP repeated three of them in all but RPBE, and was a further 0.05 to 0.36 eV uphill (2% to 13% of the error). In rev-vdW-DF2, 93 differences between them of over 0.3 eV (5.1 on average) were 15% off, and 95% had the right sign. So rev-vdW-DF2 missed our pass mark (0.5 eV and 15%). For 3 that burn two precursors' ligands, the mean absolute error was 5.53 eV (8.9% of the mean size) in rev-vdW-DF2, 4.46 (7.1%) in r²SCAN+rVV10, 5.67 (9.1%) in optB88-vdW and 4.88 (7.8%) in RPBE. So rev-vdW-DF2 missed our pass mark (the same).", "Against 15 barriers of small molecules on Ru, Rh, Ir and NiAl, derived from measurements (three are those of functionals that match molecular beams, one of them RPBE), the mean absolute error was 0.41 eV (46% of the mean size) in rev-vdW-DF2, 0.50 (55%) in r²SCAN+rVV10, 0.35 (39%) in optB88-vdW and 0.16 (18%) in RPBE. On average rev-vdW-DF2 put the 7 from the gas 0.56 eV (77%) too low, the 5 splittings on the surface 0.29 eV (31%) too low and the 3 recombinations 0.28 eV (22%) too high. In rev-vdW-DF2, 29 differences between them of over 0.2 eV (0.87 on average) were 58% off, and 86% had the right sign. So rev-vdW-DF2 missed our pass mark (0.2 eV and 25%, with differences under 50% off and 85% right in sign). RPBE met it. Trends between faces are barely tested. No measured case had a halogen, a precursor or a large ligand, or was on Mo or a silicide.", "Against 9 binding energies of H, O and small molecules on Ru, Rh and Ir, derived from measurements, the mean absolute error was 0.33 eV (29% of the mean size) in rev-vdW-DF2, 0.49 (43%) in r²SCAN+rVV10, 0.33 (29%) in optB88-vdW and 0.29 (25%) in RPBE. In rev-vdW-DF2, all of them were too strong. RPBE's error is mostly that of NH₃ and two alkanes, which it binds too weakly or not at all. In rev-vdW-DF2, 7 differences between them of over 0.2 eV (0.61 on average) were 25% off, and 100% had the right sign. So rev-vdW-DF2 missed our pass mark (0.2 eV and 25%, with differences under 50% off and 85% right in sign). Trends between faces are barely tested. No measured case had a halogen, a precursor or a large ligand, or was on Mo or a compound."], "this_network": {"fragments": 62, "steps": {"with a saddle": 74, "with an estimated top": 2}, "layers": 7}, "how_steps_are_given": "Each functional's list is the reaction energy and the barrier (electronic, in eV), and log10 of the rate constant per second at 200, 300 and 400 °C. All are for the bare face, and count from reactants that lie apart, so crowding changes them. A rate is the constant times each reactant's coverage, and a landing's is for one site at its dose's pressure. The bonds and the prefactor are rev-vdW-DF2's, and the prefactor goes with the electronic barrier at 300 °C. The lists of fastest steps rank only scissions, chosen transfers and desorption, and not additions or most other reverse steps, which may be faster.", "cycle": {"simulation": "rev-vdW-DF2's at 400 °C", "outcome": "no growth of Ru, with solid C favoured", "route": "A closed route for one unit of film, which doesn't run at any useful rate. It's pieced together from the commonest steps in any of that simulation's cycles, with a preference for taking up a co-reactant and for ordinary by-products.", "net": {"reaction": "Ru(MeCp)2(g) + 5 chd(g) → Ru(s) + 5 C6H6(g) + 6 C2H4(g)", "electronic energy, and free energy at 200, 300 and 400 °C with each gas at 1 bar, in eV": {"rev-vdW-DF2": [0.31, -3.76, -4.52, -5.29], "r²SCAN+rVV10": [0.61, -3.46, -4.22, -4.99], "optB88-vdW": [-0.11, -4.18, -4.95, -5.71], "RPBE": [-1.08, -5.15, -5.91, -6.68]}, "agreement": "The functionals agree on the sign at 300 °C, where they differ by up to 1.69 eV, or 34% of its mean size.", "by_other_methods": {"about": "Enthalpy at 298 K, partly from measurement. The gases and the solid's free atoms are in each method, in Gaussians, with rev-vdW-DF2's vibrations. The atoms condense by their elements' measured enthalpies of sublimation (CRC Handbook, 2000), and a compound forms from its elements in rev-vdW-DF2. It has no spin–orbit coupling, whose lowering of a heavy atom would put deposition further downhill. No rate or simulation uses it. Against the tabulated enthalpies of 12 reductions of gaseous halides and oxides by H₂, the mean absolute error was 0.46 eV (20% of the mean size) in ωB97M-V, 0.55 (23%) in ωB97M(2) and 0.35 (15%) in CCSD(T). So ωB97M-V missed our pass mark (0.5 eV and 15%). On the 26 reactions by which the slabs' methods were checked, the mean absolute error was 0.72 eV (21% of the mean size) in ωB97M-V, 0.85 (25%) in ωB97M(2) and 0.32 (9.4%) in CCSD(T). On the 3 that burn ligands, the mean absolute error was 1.68 eV (2.7% of the mean size) in ωB97M-V, 1.68 (2.7%) in ωB97M(2) and 0.32 (2.1%) in CCSD(T) (on the 1 that gave a value). No scored case had Rh or Ir.", "enthalpy_at_25_°C_eV": {"CCSD(T)": 0.54, "ωB97M-V": 0.13, "ωB97M(2)": 0.9}}}, "doses": [{"dose": "Ru(MeCp)2", "sum": "Ru(MeCp)2(g) + 14 CCHC* → Ru(s) + 2 CCHCHCHC* + 11 CCHCHC*", "steps": [{"step": "Ru(MeCp)2(g) → Ru(MeCp)2*", "rev-vdW-DF2": [-1.3, 0.0, 3.7, 3.7, 3.6], "r²SCAN+rVV10": [-1.64, 0.0, 3.7, 3.7, 3.6], "optB88-vdW": [-1.27, 0.0, 3.7, 3.7, 3.6], "RPBE": [0.49, 0.49, -5.9, -4.9, -4.1]}, {"step": "Ru(MeCp)2* → Ru(cyclo[C(CH2)CHCHCHCH])(MeCp)* + H*", "rev-vdW-DF2": [-1.96, 0.43, 9.8, 10.5, 10.9], "r²SCAN+rVV10": [-2.13, 0.41, 10.1, 10.7, 11.1], "optB88-vdW": [-1.8, 0.55, 8.6, 9.5, 10.1], "RPBE": [-0.96, 0.7, 7.0, 8.1, 8.9], "bonds_at_the_saddle": "C–H 1.44 Å", "log10_prefactor": 14.3}, {"step": "Ru(cyclo[C(CH2)CHCHCHCH])(MeCp)* → Ru(MeCp)* + cyclo[C(CH2)CHCHCHCH]*", "rev-vdW-DF2": [0.05, 12.6, 12.7, 12.8], "r²SCAN+rVV10": [-0.92, 0.05, 12.6, 12.7, 12.8], "optB88-vdW": [-0.96, 0.0, 13.0, 13.1, 13.1], "RPBE": [-1.08, 0.11, 12.0, 12.2, 12.4], "bonds_at_the_saddle": "Ru–C 2.47 Å", "log10_prefactor": 13.2}, {"step": "Ru(MeCp)* → Ru(cyclo[C(CH2)CHCHCHCH])* + H*", "rev-vdW-DF2": [-0.07, 0.76, 5.6, 6.7, 7.6], "r²SCAN+rVV10": [-0.21, 0.75, 5.7, 6.8, 7.6], "optB88-vdW": [0.14, 0.87, 4.4, 5.8, 6.7], "RPBE": [0.47, 1.12, 1.8, 3.6, 4.9], "bonds_at_the_saddle": "C–H 1.58 Å", "log10_prefactor": 13.4}, {"step": "Ru(cyclo[C(CH2)CHCHCHCH])* → Ru* + cyclo[C(CH2)CHCHCHCH]*", "note": "Its top is the highest of several saddles.", "rev-vdW-DF2": [-0.51, 0.46, 8.4, 9.2, 9.7], "r²SCAN+rVV10": [-0.44, 0.58, 7.1, 8.1, 8.8], "optB88-vdW": [-0.52, 0.46, 8.4, 9.2, 9.7], "RPBE": [-0.16, 0.91, 3.7, 5.3, 6.4], "bonds_at_the_saddle": "Ru–C 2.29 Å", "log10_prefactor": 13.3}, {"step": "cyclo[C(CH2)CHCHCHCH]* → cyclo[C(CH)CHCHCHCH]* + H*", "times": "2", "rev-vdW-DF2": [0.16, 0.71, 6.9, 7.9, 8.7], "r²SCAN+rVV10": [0.09, 0.68, 7.2, 8.3, 9.0], "optB88-vdW": [0.31, 0.84, 5.5, 6.8, 7.7], "RPBE": [0.31, 0.84, 5.5, 6.8, 7.7], "bonds_at_the_saddle": "C–H 1.62 Å", "log10_prefactor": 14.2}, {"step": "cyclo[C(CH)CHCHCHCH]* → cyclo[C(C)CHCHCHCH]* + H*", "times": "2", "rev-vdW-DF2": [-0.27, 0.37, 10.2, 10.8, 11.1], "r²SCAN+rVV10": [-0.32, 0.36, 10.3, 10.8, 11.2], "optB88-vdW": [-0.22, 0.42, 9.7, 10.3, 10.8], "RPBE": [-0.23, 0.4, 9.9, 10.5, 10.9], "bonds_at_the_saddle": "C–H 1.60 Å", "log10_prefactor": 14.0}, {"step": "cyclo[C(C)CHCHCHCH]* → cyclo[C(C)CCHCHCH]* + H*", "times": "2", "rev-vdW-DF2": [0.26, 0.84, 5.8, 7.1, 8.0], "r²SCAN+rVV10": [0.22, 0.84, 5.8, 7.1, 8.1], "optB88-vdW": [0.33, 0.91, 5.1, 6.5, 7.5], "RPBE": [0.34, 0.91, 5.0, 6.5, 7.5], "bonds_at_the_saddle": "C–H 1.65 Å", "log10_prefactor": 14.5}, {"step": "cyclo[C(C)CCHCHCH]* → CCHCHCHCC*", "times": "2", "rev-vdW-DF2": [-0.43, 0.79, 5.7, 7.2, 8.3], "r²SCAN+rVV10": [-0.51, 0.86, 5.1, 6.7, 7.8], "optB88-vdW": [-0.42, 0.69, 6.8, 8.1, 9.0], "RPBE": [-0.47, 0.46, 9.3, 10.2, 10.8], "bonds_at_the_saddle": "C–C 1.97 Å", "log10_prefactor": 14.2}, {"step": "CCHCHCHCC* → CCHCHCHC* + C*", "times": "2", "rev-vdW-DF2": [-0.71, 0.91, 3.8, 5.5, 6.6], "r²SCAN+rVV10": [-0.85, 1.0, 2.9, 4.7, 6.0], "optB88-vdW": [-0.72, 0.81, 4.9, 6.4, 7.4], "RPBE": [-0.7, 0.65, 6.6, 7.8, 8.6], "bonds_at_the_saddle": "C–C 2.04 Å", "log10_prefactor": 13.5}, {"step": "CCHC* → CHC* + C*", "times": "3", "rev-vdW-DF2": [-0.33, 0.91, 4.3, 5.9, 7.1], "r²SCAN+rVV10": [-0.47, 0.86, 4.7, 6.3, 7.4], "optB88-vdW": [-0.3, 0.95, 3.9, 5.6, 6.8], "RPBE": [-0.27, 0.96, 3.7, 5.5, 6.7], "bonds_at_the_saddle": "C–C 1.90 Å", "log10_prefactor": 13.9}, {"step": "CHC* → CH* + C*", "times": "3", "rev-vdW-DF2": [-0.3, 1.04, 2.1, 3.9, 5.3], "r²SCAN+rVV10": [-0.41, 1.07, 1.8, 3.7, 5.1], "optB88-vdW": [-0.32, 1.03, 2.2, 4.0, 5.4], "RPBE": [-0.26, 1.05, 2.0, 3.9, 5.2], "bonds_at_the_saddle": "C–C 2.12 Å", "log10_prefactor": 13.1}, {"step": "CH* → C* + H*", "times": "3", "rev-vdW-DF2": [0.05, 0.84, 5.2, 6.6, 7.6], "r²SCAN+rVV10": [-0.04, 0.82, 5.4, 6.8, 7.8], "optB88-vdW": [0.11, 0.9, 4.6, 6.1, 7.2], "RPBE": [0.12, 0.9, 4.7, 6.2, 7.2], "bonds_at_the_saddle": "C–H 1.62 Å", "log10_prefactor": 14.1}, {"step": "CCHC* + H* → CHCHC*", "times": "11", "rev-vdW-DF2": [-0.09, 0.56, 7.3, 8.3, 9.1], "r²SCAN+rVV10": [-0.06, 0.6, 6.9, 8.0, 8.8], "optB88-vdW": [-0.17, 0.56, 7.3, 8.4, 9.1], "RPBE": [-0.14, 0.56, 7.3, 8.4, 9.1], "bonds_at_the_saddle": "C–H 1.67 Å", "log10_prefactor": 13.3}, {"step": "CHCHC* + C* → CCHCHC*", "times": "11", "rev-vdW-DF2": [-0.28, 1.02, 2.0, 3.9, 5.3], "r²SCAN+rVV10": [-0.14, 1.16, 0.5, 2.7, 4.2], "optB88-vdW": [-0.3, 1.04, 1.8, 3.8, 5.1], "RPBE": [-0.34, 1.01, 2.1, 4.0, 5.4], "bonds_at_the_saddle": "C–C 2.00 Å", "log10_prefactor": 12.9}, {"step": "Ru* → Ru(s)", "reaction_energy_eV": {"rev-vdW-DF2": -1.34, "r²SCAN+rVV10": -1.37, "optB88-vdW": -1.26, "RPBE": -1.24}}]}, {"dose": "chd", "sum": "5 chd(g) + 2 CCHCHCHC* + 11 CCHCHC* → 5 C6H6(g) + 6 C2H4(g) + 14 CCHC*", "steps": [{"step": "chd(g) → chd*", "times": "5", "rev-vdW-DF2": [-2.48, 0.0, 5.0, 4.9, 4.9], "r²SCAN+rVV10": [-2.89, 0.0, 5.0, 4.9, 4.9], "optB88-vdW": [-2.29, 0.0, 5.0, 4.9, 4.9], "RPBE": [-0.72, 0.0, 5.0, 4.9, 4.9]}, {"step": "chd* → cyclo[CH2CHCHCHCHCH]* + H*", "times": "5", "rev-vdW-DF2": [-0.78, 0.02, 13.0, 13.1, 13.1], "r²SCAN+rVV10": [-0.83, 0.02, 13.0, 13.1, 13.1], "optB88-vdW": [-0.72, 0.09, 13.0, 13.1, 13.1], "RPBE": [-0.64, 0.1, 12.9, 12.9, 13.0], "bonds_at_the_saddle": "C–H 1.39 Å", "log10_prefactor": 13.2}, {"step": "cyclo[CH2CHCHCHCHCH]* → C6H6* + H*", "times": "5", "rev-vdW-DF2": [-0.62, 0.47, 9.4, 10.1, 10.6], "r²SCAN+rVV10": [-0.7, 0.51, 9.0, 9.8, 10.3], "optB88-vdW": [-0.53, 0.53, 8.7, 9.5, 10.1], "RPBE": [-0.48, 0.55, 8.5, 9.4, 10.0], "bonds_at_the_saddle": "C–H 1.60 Å", "log10_prefactor": 14.2}, {"step": "C6H6* → C6H6(g)", "times": "5", "rev-vdW-DF2": [2.45, 2.45, -9.6, -5.1, -1.9], "r²SCAN+rVV10": [2.83, 2.83, -13.7, -8.5, -4.8], "optB88-vdW": [2.2, 2.2, -7.0, -2.9, -0.1], "RPBE": [0.64, 0.64, 9.6, 10.8, 11.6], "log10_prefactor": 16.4}, {"step": "CCHCHCHC* → CHCHCHC* + C*", "times": "2", "rev-vdW-DF2": [0.32, 1.68, -4.2, -1.2, 0.9], "r²SCAN+rVV10": [0.22, 1.73, -4.7, -1.6, 0.6], "optB88-vdW": [0.41, 1.66, -4.0, -1.0, 1.1], "RPBE": [0.42, 1.67, -4.1, -1.1, 1.0], "bonds_at_the_saddle": "C–C 2.26 Å", "log10_prefactor": 13.6}, {"step": "CHCHCHC* → CHCHC* + CH*", "times": "13", "rev-vdW-DF2": [-0.01, 0.83, 4.5, 6.0, 7.0], "r²SCAN+rVV10": [-0.1, 0.87, 4.0, 5.6, 6.7], "optB88-vdW": [-0.03, 0.85, 4.3, 5.8, 6.9], "RPBE": [0.0, 0.84, 4.3, 5.9, 7.0], "bonds_at_the_saddle": "C–C 1.91 Å", "log10_prefactor": 13.3}, {"step": "CHCHC* → CCHC* + H*", "times": "13", "rev-vdW-DF2": [0.09, 0.65, 7.6, 8.6, 9.3], "r²SCAN+rVV10": [0.06, 0.66, 7.5, 8.5, 9.2], "optB88-vdW": [0.17, 0.73, 6.7, 7.9, 8.7], "RPBE": [0.14, 0.7, 7.0, 8.1, 8.9], "bonds_at_the_saddle": "C–H 1.67 Å", "log10_prefactor": 14.3}, {"step": "CCHCHC* + H* → CHCHCHC*", "times": "11", "rev-vdW-DF2": [0.25, 0.56, 7.2, 8.3, 9.1], "r²SCAN+rVV10": [0.27, 0.6, 6.9, 8.0, 8.8], "optB88-vdW": [0.21, 0.56, 7.2, 8.3, 9.1], "RPBE": [0.23, 0.56, 7.3, 8.4, 9.1], "bonds_at_the_saddle": "C–H 1.60 Å", "log10_prefactor": 13.3}, {"step": "2 CH* → C2H2*", "times": "7", "rev-vdW-DF2": [0.42, 1.22, -0.2, 2.1, 3.7], "r²SCAN+rVV10": [0.53, 1.34, -1.6, 1.0, 2.7], "optB88-vdW": [0.45, 1.23, -0.4, 2.0, 3.6], "RPBE": [0.38, 1.17, 0.3, 2.5, 4.1], "bonds_at_the_saddle": "C–C 2.09 Å", "log10_prefactor": 12.8}, {"step": "C2H2* → CHC* + H*", "times": "7", "rev-vdW-DF2": [-0.07, 0.68, 7.3, 8.3, 9.1], "r²SCAN+rVV10": [-0.15, 0.65, 7.6, 8.6, 9.4], "optB88-vdW": [-0.02, 0.73, 6.7, 7.9, 8.8], "RPBE": [-0.01, 0.74, 6.6, 7.8, 8.7], "bonds_at_the_saddle": "C–H 1.59 Å", "log10_prefactor": 14.3}, {"step": "CHC* + H* → CH2C*", "times": "6", "rev-vdW-DF2": [0.1, 0.9, 3.8, 5.4, 6.6], "r²SCAN+rVV10": [0.18, 0.94, 3.3, 5.1, 6.3], "optB88-vdW": [-0.03, 0.91, 3.7, 5.4, 6.6], "RPBE": [-0.05, 0.89, 3.9, 5.6, 6.8], "bonds_at_the_saddle": "C–H 1.48 Å", "log10_prefactor": 13.4}, {"step": "CH2C* + H* → CH2CH*", "times": "6", "rev-vdW-DF2": [0.52, 0.62, 6.5, 7.7, 8.5], "r²SCAN+rVV10": [0.57, 0.66, 6.1, 7.3, 8.2], "optB88-vdW": [0.5, 0.62, 6.5, 7.7, 8.5], "RPBE": [0.49, 0.6, 6.7, 7.8, 8.6], "bonds_at_the_saddle": "C–H 1.52 Å", "log10_prefactor": 13.1}, {"step": "CH2CH* + H* → C2H4*", "times": "6", "rev-vdW-DF2": [0.31, 0.59, 6.7, 7.9, 8.7], "r²SCAN+rVV10": [0.35, 0.62, 6.4, 7.6, 8.4], "optB88-vdW": [0.27, 0.59, 6.7, 7.9, 8.7], "RPBE": [0.28, 0.58, 6.8, 8.0, 8.7], "bonds_at_the_saddle": "C–H 1.57 Å", "log10_prefactor": 13.1}, {"step": "C2H4* → C2H4(g)", "times": "6", "rev-vdW-DF2": [1.45, 1.45, 1.4, 4.1, 6.0], "r²SCAN+rVV10": [1.72, 1.72, -1.5, 1.7, 3.9], "optB88-vdW": [1.28, 1.28, 3.3, 5.6, 7.3], "RPBE": [0.53, 0.53, 11.2, 12.2, 12.9], "log10_prefactor": 16.9}, {"step": "CHC* + C* → CCHC*", "rev-vdW-DF2": [0.33, 1.23, 0.0, 2.3, 3.9], "r²SCAN+rVV10": [0.47, 1.34, -1.1, 1.4, 3.1], "optB88-vdW": [0.3, 1.25, -0.1, 2.2, 3.8], "RPBE": [0.27, 1.23, 0.1, 2.3, 3.9], "bonds_at_the_saddle": "C–C 1.90 Å", "log10_prefactor": 13.1}, {"step": "C* + H* → CH*", "rev-vdW-DF2": [-0.05, 0.79, 4.9, 6.4, 7.5], "r²SCAN+rVV10": [0.04, 0.86, 4.2, 5.8, 7.0], "optB88-vdW": [-0.11, 0.79, 5.0, 6.4, 7.5], "RPBE": [-0.12, 0.78, 5.1, 6.6, 7.6], "bonds_at_the_saddle": "C–H 1.62 Å", "log10_prefactor": 13.4}]}]}, "competing_reactions": {"fastest_steps_of_each_reactant_and_ligand": {"Ru(MeCp)2*": [{"step": "Ru(MeCp)2* → Ru(cyclo[C(CH2)CHCHCHCH])(MeCp)* + H*", "values": "as above"}, {"step": "Ru(MeCp)2* → Ru(MeCp)2(g)", "rev-vdW-DF2": [1.3, 1.3, 3.5, 5.9, 7.5], "r²SCAN+rVV10": [1.64, 1.64, -0.1, 2.9, 5.0], "optB88-vdW": [1.27, 1.27, 3.9, 6.2, 7.8], "RPBE": [-0.49, 0.0, 13.0, 13.1, 13.1], "log10_prefactor": 17.3}, {"step": "Ru(MeCp)2* → Ru(MeCp)* + (MeCp)*", "rev-vdW-DF2": [-2.25, 1.23, 0.7, 2.9, 4.4], "r²SCAN+rVV10": [-2.38, 1.26, 0.3, 2.6, 4.1], "optB88-vdW": [-2.24, 1.27, 0.3, 2.5, 4.1], "RPBE": [-1.63, 1.43, -1.4, 1.1, 2.9], "bonds_at_the_saddle": "Ru–C 2.23 Å", "log10_prefactor": 13.7}], "chd*": [{"step": "chd* → cyclo[CH2CHCHCHCHCH]* + H*", "values": "as above"}, {"step": "chd* → chd(g)", "rev-vdW-DF2": [2.48, 2.48, -8.4, -3.8, -0.6], "r²SCAN+rVV10": [2.89, 2.89, -12.8, -7.4, -3.7], "optB88-vdW": [2.29, 2.29, -6.4, -2.1, 0.8], "RPBE": [0.72, 0.72, 10.3, 11.7, 12.6], "log10_prefactor": 18.0}], "(MeCp)*": [{"step": "(MeCp)* → cyclo[C(CH2)CHCHCHCH]* + H*", "rev-vdW-DF2": [-0.59, 0.21, 11.7, 11.9, 12.0], "r²SCAN+rVV10": [-0.67, 0.18, 12.0, 12.1, 12.3], "optB88-vdW": [-0.52, 0.29, 10.8, 11.1, 11.4], "RPBE": [-0.42, 0.35, 10.2, 10.7, 11.0], "bonds_at_the_saddle": "C–H 1.46 Å", "log10_prefactor": 13.7}]}, "the_precursor_alone": {"about": "One dose and purge of the precursor on the clean face at 400 °C, in rev-vdW-DF2's simulation.", "gases_given_off_less_taken_up_per_nm2": {"H2(g)": 5.3, "Ru(MeCp)2(g)": -1.5}, "left_on_each_nm2": {"CCHCHCHC*": 2.9, "CCHCHC*": 0.69, "CCHC*": 0.17}, "one_of_its_routes": "Ru(MeCp)2(g) → Ru(s) + 2 CCHCHCHC* + 1/2 CCHCHC* + 7/2 H2(g)", "steps": [{"step": "Ru(MeCp)2(g) → Ru(MeCp)2*", "values": "as above"}, {"step": "Ru(MeCp)2* → Ru(cyclo[C(CH2)CHCHCHCH])(MeCp)* + H*", "values": "as above"}, {"step": "Ru(cyclo[C(CH2)CHCHCHCH])(MeCp)* → Ru(MeCp)* + cyclo[C(CH2)CHCHCHCH]*", "values": "as above"}, {"step": "Ru(MeCp)* → Ru(cyclo[C(CH2)CHCHCHCH])* + H*", "values": "as above"}, {"step": "Ru(cyclo[C(CH2)CHCHCHCH])* → Ru* + cyclo[C(CH2)CHCHCHCH]*", "values": "as above"}, {"step": "cyclo[C(CH2)CHCHCHCH]* → cyclo[C(CH)CHCHCHCH]* + H*", "times": "2", "values": "as above"}, {"step": "cyclo[C(CH)CHCHCHCH]* → cyclo[C(C)CHCHCHCH]* + H*", "times": "2", "values": "as above"}, {"step": "cyclo[C(C)CHCHCHCH]* → cyclo[C(C)CCHCHCH]* + H*", "times": "2", "values": "as above"}, {"step": "cyclo[C(C)CCHCHCH]* → CCHCHCHCC*", "times": "2", "values": "as above"}, {"step": "CCHCHCHCC* → CCHCHCHC* + C*", "times": "2", "values": "as above"}, {"step": "C* + H* → CH*", "times": "1/2", "values": "as above"}, {"step": "CH* + C* → CHC*", "times": "1/2", "rev-vdW-DF2": [0.3, 1.35, -1.4, 1.1, 2.9], "r²SCAN+rVV10": [0.41, 1.48, -2.8, 0.0, 1.9], "optB88-vdW": [0.32, 1.36, -1.5, 1.1, 2.8], "RPBE": [0.26, 1.31, -0.9, 1.5, 3.2], "bonds_at_the_saddle": "C–C 2.12 Å", "log10_prefactor": 13.0}, {"step": "CHC* + C* → CCHC*", "times": "1/2", "values": "as above"}, {"step": "CCHC* + H* → CHCHC*", "times": "1/2", "values": "as above"}, {"step": "CHCHC* + C* → CCHCHC*", "times": "1/2", "values": "as above"}, {"step": "2 H* → H2*, with no saddle by assumption", "times": "7/2", "note": "Many starts of H2* fell apart as they relaxed on the learned potential PET-MAD, so the simulation lets it split and rejoin with no saddle, beside any path that has one. DFT didn't test that.", "reaction_energy_eV": {"rev-vdW-DF2": 0.71, "r²SCAN+rVV10": 0.77, "optB88-vdW": 0.67, "RPBE": 0.66}}, {"step": "H2* → H2(g)", "times": "7/2", "rev-vdW-DF2": [0.52, 0.52, 9.1, 9.9, 10.5], "r²SCAN+rVV10": [0.69, 0.69, 7.3, 8.5, 9.3], "optB88-vdW": [0.44, 0.44, 9.9, 10.6, 11.1], "RPBE": [0.28, 0.28, 11.6, 12.0, 12.3], "log10_prefactor": 14.5}, {"step": "Ru* → Ru(s)", "values": "as above"}]}, "by_thermodynamics": {"about": "Each reactant's most favourable overall reaction by itself or with the film, whatever its rate, among the calculated solids and this network's gases, by rev-vdW-DF2's free energy at 300 °C.", "Ru(MeCp)2": {"reaction": "Ru(MeCp)2(g) → Ru(s) + 17/2 C(s) + 7/2 CH4(g)", "electronic energy, and free energy at 200, 300 and 400 °C with each gas at 1 bar, in eV": {"rev-vdW-DF2": [-4.5, -6.02, -6.3, -6.57], "r²SCAN+rVV10": [-4.58, -6.1, -6.38, -6.65], "optB88-vdW": [-4.69, -6.21, -6.49, -6.76], "RPBE": [-3.43, -4.95, -5.23, -5.5]}, "agreement": "The functionals agree on the sign at 300 °C, where they differ by up to 1.26 eV, or 21% of its mean size."}, "chd": {"reaction": "chd(g) → 4 C(s) + 2 CH4(g)", "electronic energy, and free energy at 200, 300 and 400 °C with each gas at 1 bar, in eV": {"rev-vdW-DF2": [-2.61, -3.19, -3.29, -3.38], "r²SCAN+rVV10": [-2.76, -3.33, -3.44, -3.53], "optB88-vdW": [-2.65, -3.22, -3.32, -3.42], "RPBE": [-2.14, -2.71, -2.81, -2.91]}, "agreement": "The functionals agree on the sign at 300 °C, where they differ by up to 0.63 eV, or 20% of its mean size."}}, "decomposition_in_the_gas": {"method": "Single points in Gaussian bases in our DFT code, on PBE0-D3(BJ) structures, for the single steps that a search with the learned potential OrbMol-v2 found likeliest. Saddles have transition-state theory's rates, and bonds that break without one a ceiling, from rejoining at every collision. The rates are for 10 Pa of the vapour in 100 Pa of N2, and are forward ones alone, so less is lost where the products rejoin. Surfaces, chains and routes of several steps aren't counted, and can be far faster. Against 5 measured rates of silanes' and aluminium alkyls' eliminations at high pressure, the rates were off by a mean factor of 18.1 in ωB97M-V, 19.8 in PBE0-D3(BJ) and 86.0 in r²SCAN-D4. As free-energy barriers, in ωB97M-V, 8 differences between them of over 0.2 eV (0.68 on average) were 29% off, and 100% had the right sign. So ωB97M-V missed our pass mark (tenfold, with differences under 50% off and 85% right in sign). No transition metal's rate was checked, nor the slowing at low pressure. These rates aren't in the simulation.", "Ru(MeCp)2": {"fastest_at_400_°C": "Ru(MeCp)2 → Ru(cyclo[C(CH2)CHCHCHCH])(MeCp) + H", "log10 of a ceiling on the calculated channels' forward rate per second at 200, 300 and 400 °C": {"ωB97M-V": [-26.0, -18.5, -13.2], "PBE0-D3(BJ)": [-24.1, -16.9, -11.9], "r²SCAN-D4": [-22.9, -16.0, -11.0], "ωB97M(2)": [-25.9, -18.4, -13.2], "CCSD(T)": [-25.8, -18.4, -13.1]}}, "chd": {"fastest_at_400_°C": "chd → cyclo[CH2CHCHCHCHCH] + H", "doubts": ["A molecule with a ring or a multiple bond often falls apart fastest by a shift of hydrogen, a retro-ene step or its ring's opening, which the total lacks."], "log10 of a ceiling on the calculated channels' forward rate per second at 200, 300 and 400 °C": {"ωB97M-V": [-17.9, -11.9, -7.6], "PBE0-D3(BJ)": [-15.8, -10.2, -6.2], "r²SCAN-D4": [-14.8, -9.3, -5.4], "ωB97M(2)": [-18.4, -12.3, -7.9], "CCSD(T)": [-18.5, -12.3, -8.0]}}}}, "simulated_growth": {"about": "Simulated every 25 °C. Growth is the metal's atoms a nm² in the last cycle, and counts from 0.15. It's unlimited, as in chemical vapour deposition, if it's over 30 or if a dose of the precursor by itself still deposits over a quarter as much after 200 to 1,900 s of it, on the shared steps, which lack any traps or routes that this cycle's add. That deposit may then still be changing, by tenfold or more. What one reactant deposits otherwise is named at about that share, and etching is a net loss of the metal. Such rates assume an endless supply of gas. Self-limited growth needn't be saturated, since the cycle may clear the residues that stop a reactant by itself. A window is where growth is self-limited, the metal's share of the deposit is within 9 at.% of the film's, the precursor doesn't go on depositing with its residues, and no foreign solid is named. One is named only if it's favoured at the end of every dose (in unlimited growth, of the precursor's), among the elements and the incomplete set of compounds, nearly all binary, that were calculated. The face also has to hold over one atom a nm² of each of its foreign elements, even if only in whole ligands, so a solid may be favoured within a window too. Of several, the one that gains most for each of its atoms is named, though another may be more stable. All four functionals put every checked deposition from a halide, a carbonyl or RuO4 too far uphill, by about half of its enthalpy's mean size, so a lack of growth, or etching, may be false even where they agree.", "doubt": "The precursor's carbon has no sink in the model's main runs, so any that stays shuts the face, and limits the growth by assumption. A lack of deposition by the precursor alone, or a window's upper end, is therefore no sign that it's stable. In the other limit, if its carbon can also become graphite with no barrier, which may be too easy, the precursor alone first goes on depositing at 375 °C in rev-vdW-DF2. Only bare C atoms and chains become graphite, so any other fragments can jam the face, and delay that by over 100 K.", "rev-vdW-DF2": {"outcomes": {"50 to 625 °C": "no growth of Ru, with solid C favoured", "650 °C": "the equations couldn't be integrated"}, "°C": [100, 150, 200, 250, 300, 350, 400], "Ru in a cycle": [0, 0, 0, 0, 0, 0, 0], "Ru from the precursor alone, with no sink for its carbon": [0, 0, 0, 0, 0, 0, 0], "Ru from the precursor alone, if its residues can form solids, and its carbon graphite, with no barrier": [0, 0, 0, 0, 0, 0, 1.8], "C left in broken ligands by its first dose": [16, 17, 18, 18, 18, 18, 18], "at_400_°C_where_the_cycles_give_no_growth": {"left_on_each_nm2": {"CCHCHC*": 1.9, "CCHCHCHC*": 1.9, "CCHC*": 0.13}}}, "r²SCAN+rVV10": {"outcomes": {"50 to 650 °C": "no growth of Ru, with solid C favoured"}, "°C": [100, 150, 200, 250, 300, 350, 400], "Ru in a cycle": [0, 0, 0, 0, 0, 0, 0], "Ru from the precursor alone, with no sink for its carbon": [0, 0, 0, 0, 0, 0, 0], "Ru from the precursor alone, if its residues can form solids, and its carbon graphite, with no barrier": [0, 0.013, 0, 0, 0, 0, 0], "C left in broken ligands by its first dose": [18, 18, 17, 18, 18, 18, 18], "at_400_°C_where_the_cycles_give_no_growth": {"left_on_each_nm2": {"CCHCHCHC*": 2.5, "CCHCHC*": 1.2, "CCHC*": 0.19}, "most_limiting_step": "chd(g) → chd*, in the dose and purge of chd. Its barrier on the bare face is 0.00 eV. Made ten times faster both ways, it raises the growth a few cycles later from 0.00022 to 0.0032, the most of 27 tried that pile up no residue. Over the last 20 of 200 more cycles the mean growth is 0.0033 with that haste, and 0.00015 without."}}, "optB88-vdW": {"outcomes": {"50 to 650 °C": "no growth of Ru, with solid C favoured"}, "°C": [100, 150, 200, 250, 300, 350, 400], "Ru in a cycle": [0, 0, 0, 0, 0, 0, 0], "Ru from the precursor alone, with no sink for its carbon": [0, 0, 0, 0, 0, 0, 0], "Ru from the precursor alone, if its residues can form solids, and its carbon graphite, with no barrier": [0, 0, 0, 0, 0, 0, 2.2], "C left in broken ligands by its first dose": [16, 16, 17, 18, 18, 18, 17], "at_400_°C_where_the_cycles_give_no_growth": {"left_on_each_nm2": {"CCHCHC*": 2.5, "CCHCHCHC*": 1.4, "CCHC*": 0.17}}}, "RPBE": {"outcomes": {"50 to 100 °C": "no growth of Ru", "125 to 650 °C": "no growth of Ru, with solid C favoured"}, "°C": [100, 150, 200, 250, 300, 350, 400], "Ru in a cycle": [0, 0, 0, 0, 0, 0, 0], "Ru from the precursor alone, with no sink for its carbon": [0, 0, 0, 0, 0, 0, 0], "Ru from the precursor alone, if its residues can form solids, and its carbon graphite, with no barrier": [0, 0, 0, 0, 0, 0, 0], "C left in broken ligands by its first dose": [0, 0, 0, 0, 0, 0, 0], "at_400_°C_where_the_cycles_give_no_growth": {"left_on_each_nm2": {"C*": 3.8}, "most_limiting_step": "The face is still slowly filling with C, of which the doses remove less than they bring."}}, "rev-vdW-DF2, if every adsorbate crowds every other": {"50 to 650 °C": "no growth of Ru, with solid C favoured"}}, "one_simulated_cycle": {"about": "Cycle 100 of rev-vdW-DF2's simulation at 400 °C, on each nm². Only the largest amounts are given.", "doses": [{"dose": "Ru(MeCp)2", "gases_given_off_less_taken_up": {"H2(g)": 0.0078}, "left_after_its_purge": {"CCHCHCHC*": 1.9, "CCHCHC*": 1.9, "CCHC*": 0.16}}, {"dose": "chd", "gases_given_off_less_taken_up": {"chd(g)": -1200, "C6H6(g)": 1200, "H2(g)": 1200}, "left_after_its_purge": {"CCHCHC*": 1.9, "CCHCHCHC*": 1.9, "CCHC*": 0.13}}]}, "simulated_window_up_to_400_°C": {"rev-vdW-DF2": "none", "r²SCAN+rVV10": "none", "optB88-vdW": "none", "RPBE": "none", "agreement": "No functional has one.", "rev-vdW-DF2, if every adsorbate crowds every other": "none"}}